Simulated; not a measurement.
{"conductor": "W (bcc)", "boundary": "Σ25 (534)[11-2] symmetric tilt boundary", "disorientation_deg": 51.7, "series": ["The resistance of grain boundaries in W (bcc): symmetric tilt about [11-2]", "The resistance of the Σ25 (534)[11-2] symmetric tilt boundary in cubic conductors"], "method": "Landauer transmission at zero bias between two semi-infinite perfect crystals, from plane-wave PAW DFT in our DFT code, in r²SCAN, PBEsol, LAK (the meta-GGA of Lebeda, Aschebrock and Kümmel) and PBEsol+SOC (with spin–orbit coupling), all on one structure. The junction's potential comes from a slab of 108 atoms, with about 15 Å or more of each crystal, k-points that span 38 Å or more, a Gaussian smearing of 0.1 eV and no search for lower electronic states. Each crystal's potential comes from a bulk run of its own. The plane waves fade out smoothly around 330 eV in r²SCAN, 330 eV in PBEsol, 570 eV in LAK and 330 eV in PBEsol+SOC. The conductance per area, G, is averaged over the electrons' energies at 300 K, with the atoms at rest, and is summed over 877 inequivalent k-points in r²SCAN, which the program refined. With G₁ and G₂ the perfect crystals' ballistic conductances, the specific resistance is 1/G − (1/G₁ + 1/G₂)/2, a formula that takes the arriving electrons' directions to be randomised. 1 fΩ m² is 10⁻¹⁵ Ω m². In r²SCAN, PBEsol, LAK and PBEsol+SOC we left out the program's second self-consistent run, at 300 K and on refined k-points.", "structure_found_by": "The clean boundary is flat, ordered and at 0 K. 1,563 trials on interatomic potentials, ranked by the learned potential PET-MAD, proposed its forms. r²SCAN relaxed the best in a periodic bicrystal, whose boundaries are about 13 Å apart, and this is the lowest that ended soundly, or the simplest that ties with it. It was then set between two perfect crystals at r²SCAN's lattice, which were held at the offset of that bicrystal's grains, and r²SCAN relaxed the 19 Å between them again, in a slab with about 7 Å or more of each.", "tests": "On 15 ordered grain boundaries in 11 conductors, 25 Å of each crystal in the slab changed the resistance by at most 0.5%. Relaxing a region about 10 Å thicker around each of those boundaries changed its resistance by at most 2%. As a second code, SIESTA with TBtrans repeated 200 of our smaller ordered boundaries in PBEsol, on the same structures and by the same formula. Of those, 95 had a guest, and 183 were drawn at random. It gave no result on 2 more. Our DFT code's whole resistance differed from SIESTA's by a median 1.3%, and by at most 20%.", "lab_check": "This method missed its lab check. As a share of what measured polycrystals show for each boundary crossed, which is itself uncertain by up to twofold, the median resistance of clean coincidence boundaries was about 90% in Al, 20% in Cu and 20% in Ni. Against less certain measurements it was about 50% in Au and 80% in Mo. Aluminium's coherent twin resisted 9 times as much as in its one measurement, in each of two programs. Earlier studies by this method missed too, as real boundaries in bulk metals resisted more than the calculated ones.", "results": {"r²SCAN": {"specific_resistance_fOhm_m2": 1.31, "conductance_per_fOhm_m2": 0.4006, "perfect_crystal's_ballistic_conductance_per_fOhm_m2": 0.839, "percent_of_channels_reflected": 52.3, "program's_estimate_of_the_k_sum's_error_in_the_conductance_percent": 0.8}, "PBEsol": {"specific_resistance_fOhm_m2": 1.19, "conductance_per_fOhm_m2": 0.4394, "perfect_crystal's_ballistic_conductance_per_fOhm_m2": 0.924, "percent_of_channels_reflected": 52.4, "program's_estimate_of_the_k_sum's_error_in_the_conductance_percent": 0.7}, "LAK": {"specific_resistance_fOhm_m2": 1.54, "conductance_per_fOhm_m2": 0.3441, "perfect_crystal's_ballistic_conductance_per_fOhm_m2": 0.731, "percent_of_channels_reflected": 52.9, "program's_estimate_of_the_k_sum's_error_in_the_conductance_percent": 0.9}, "PBEsol+SOC": {"specific_resistance_fOhm_m2": 1.43, "conductance_per_fOhm_m2": 0.3709, "perfect_crystal's_ballistic_conductance_per_fOhm_m2": 0.787, "percent_of_channels_reflected": 52.9, "program's_estimate_of_the_k_sum's_error_in_the_conductance_percent": 0.9}}, "range_across_methods_as_percent_of_their_mean": 25.3, "resistivity_that_one_such_boundary_across_a_line_every_10_nm_would_add_uOhm_cm": {"r²SCAN": 13.1, "PBEsol": 11.9, "LAK": 15.4, "PBEsol+SOC": 14.3}, "copper_calculated_likewise": {"boundary": "Σ5 (210)[001] symmetric tilt boundary", "specific_resistance_fOhm_m2": {"r²SCAN": 0.142, "PBEsol": 0.14, "LAK": 0.146}, "this_boundary's_over_that": {"r²SCAN": 9.2, "PBEsol": 8.5, "LAK": 11}}, "the_boundary": {"about": "In r²SCAN, for the clean boundary in the periodic bicrystal. A bond joins atoms within 3.83 Å. An atom is disturbed if its neighbours lie, as a root mean square, over a tenth of the shortest bond from their places in either grain.", "lattice_constants_A": [3.169, 3.169, 3.169], "energy_J_m2": 2.561, "excess_volume_A3_per_A2": 0.26, "repeat's_area_A2": 35.5, "the_boundary's_plane_is": "no mirror or glide plane", "disturbed_atoms_per_nm2": 33.8, "net_bonds_missing_per_nm2": 5.6, "shortest_distances_A": {"bicrystal": {"W–W": 2.52}, "bulk": {"W–W": 2.74}}}, "its_electrons": {"method": "r²SCAN", "percent_reflected_at_0.15_eV_below_the_Fermi_level_at_it_and_0.15_eV_above": [52, 52, 56], "least_and_most_Bader_charge_e": {"between_the_crystals": {"W": [-0.11, 0.08]}, "in_the_lower_crystal": {"W": 0.01}}}, "structure": {"repeat_in_the_plane_A": [[5.1749, -4.574, 0.0], [2.5875, 4.574, 0.0]], "lower_crystal": {"fills_the_heights_below_A": 3.212, "vectors_A": [[-2.5875, -4.574, 0.0], [5.1749, -4.574, 0.0], [-1.2937, 2.3785, 0.4482]], "atoms_A": [["W", 1.44, 2.254, 6.573]]}, "atoms_between_A": [["W", 2.731, -0.672, 3.439], ["W", 1.439, 1.704, 3.883], ["W", 5.319, -0.493, 4.333], ["W", 4.031, 1.883, 4.779], ["W", 2.732, 4.262, 5.216], ["W", 4.024, -2.504, 5.678], ["W", 2.737, -0.13, 6.131], ["W", 1.446, 2.248, 6.552], ["W", 5.312, 0.059, 7.03], ["W", 4.03, 2.434, 7.483], ["W", 0.153, 0.24, 7.885], ["W", 4.011, -1.944, 8.388], ["W", 2.745, 0.42, 8.839], ["W", 6.615, -1.761, 9.188], ["W", 5.282, 0.632, 9.777], ["W", 4.048, 2.964, 10.22], ["W", 5.331, -3.777, 10.454], ["W", 3.954, -1.338, 11.183], ["W", 2.686, 0.991, 11.561], ["W", 6.586, -1.206, 11.687], ["W", 5.062, -3.242, 12.914], ["W", 1.23, -0.982, 12.989], ["W", 5.004, 1.185, 13.351], ["W", 6.309, -1.132, 14.194], ["W", 2.487, 1.056, 14.406], ["W", 3.68, -1.336, 14.837], ["W", 5.042, -3.722, 15.423], ["W", 3.757, 3.04, 15.753], ["W", 5.007, 0.682, 16.225], ["W", 6.325, -1.704, 16.735], ["W", 2.448, 0.488, 17.119], ["W", 3.724, -1.884, 17.571], ["W", 5.03, -4.268, 18.05], ["W", 3.734, 2.501, 18.478], ["W", 5.024, 0.126, 18.927], ["W", 6.321, -2.259, 19.39], ["W", 2.441, -0.064, 19.826], ["W", 3.731, -2.438, 20.275], ["W", 2.439, 4.33, 20.73], ["W", 3.733, 1.95, 21.17], ["W", 5.028, -0.425, 21.618], ["W", 1.145, 1.773, 22.068]], "upper_crystal": {"fills_the_heights_above_A": 22.291, "vectors_A": [[2.5875, 4.574, 0.0], [-5.1749, 4.574, 0.0], [1.2937, -2.3785, 0.4482]], "atoms_A": [["W", 6.323, -2.254, 19.378]]}}, "run_times": ["r²SCAN relaxation between two leads, in our DFT code (74 atoms): 12 s on one H100.", "r²SCAN transmission in our DFT code (108 atoms): 126 s on one H100.", "PBEsol transmission in our DFT code (108 atoms): 139 s on one H100.", "LAK transmission in our DFT code (108 atoms): 152 s on one H100.", "PBEsol+SOC transmission in our DFT code (108 atoms): 724 s on one H100."]}